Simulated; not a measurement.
{"formula": "MgMnF5", "space_group": "P-1", "property": "infrared spectrum", "method": {"name": "r²SCAN+U (U = 1.7 eV on Mn), from the harmonic vibrations at Γ and the Born charges, with those charges from Berry phases, and with the electronic permittivity in HSE06", "program": "dft", "known_error": "In our tests of r²SCAN on 200 measured infrared and Raman lines of 41 crystals, half of the frequencies were within 1.6% and nine in ten within 7%, soft ones worst, but no intensity was compared with a measurement; none of those tests was on a magnet."}, "notes": ["In our tests HSE06's electronic permittivity was 5% below the measured one in MnO, and 7 to 25% below PBEsol+U's in four oxides.", "By symmetry, the optical modes are 18Ag, seen in Raman spectra alone; and 21Au, seen in infrared spectra alone.", "Only a few kinds of bond are examined in naming a mode's motion, so it may also stretch others.", "The lines are at their harmonic, transverse frequencies. Stability away from Γ wasn't calculated. Intensities are areas, averaged over directions and for a mole of the formula as it's written. A relative one has the largest as 100, and is null where symmetry forbids the line. Only the main shares of the kinetic energy are given.", "The remaining notes are on the crystal's structure and ground state.", "In our tests on five chlorides and bromides, the gap in r²SCAN with a U was up to 1.5 eV too narrow. We have tested no fluoride, whose gap may be several eV too narrow.", "r²SCAN+U can choose the wrong magnetic order, or give one to a crystal that really has none."], "caution": "The crystal's structure or ground state is in some doubt; see the notes after the results.", "values": {"infrared_active_lines": 21, "strongest_line_cm-1": 611, "its_intensity_km_per_mol": 496, "total_intensity_km_per_mol": 2252, "highest_polar_longitudinal_frequency_cm-1": 760, "lines": [{"frequency_cm-1": 56, "symmetry": "Ag", "relative_intensity": null, "raman_active": true, "kinetic_energy": "F 100%"}, {"frequency_cm-1": 89, "symmetry": "Ag", "relative_intensity": null, "raman_active": true, "kinetic_energy": "F 98%"}, {"frequency_cm-1": 100, "symmetry": "Au", "relative_intensity": 2, "raman_active": false, "kinetic_energy": "F 74%, Mn 25%"}, {"frequency_cm-1": 102, "symmetry": "Ag", "relative_intensity": null, "raman_active": true, "kinetic_energy": "F 99%"}, {"frequency_cm-1": 130, "symmetry": "Au", "relative_intensity": 0, "raman_active": false, "kinetic_energy": "F 87%"}, {"frequency_cm-1": 147, "symmetry": "Ag", "relative_intensity": null, "raman_active": true, "kinetic_energy": "F 89%"}, {"frequency_cm-1": 155, "symmetry": "Au", "relative_intensity": 0, "raman_active": false, "kinetic_energy": "F 91%"}, {"frequency_cm-1": 159, "symmetry": "Ag", "relative_intensity": null, "raman_active": true, "kinetic_energy": "F 98%"}, {"frequency_cm-1": 179, "symmetry": "Au", "relative_intensity": 0, "raman_active": false, "kinetic_energy": "F 56%, Mn 27%, Mg 17%"}, {"frequency_cm-1": 206, "symmetry": "Au", "relative_intensity": 11, "raman_active": false, "kinetic_energy": "F 74%"}, {"frequency_cm-1": 211, "symmetry": "Au", "relative_intensity": 19, "raman_active": false, "kinetic_energy": "Mn 54%, F 40%"}, {"frequency_cm-1": 218, "symmetry": "Au", "relative_intensity": 10, "raman_active": false, "kinetic_energy": "F 75%"}, {"frequency_cm-1": 221, "symmetry": "Ag", "relative_intensity": null, "raman_active": true, "kinetic_energy": "F 85%"}, {"frequency_cm-1": 226, "symmetry": "Au", "relative_intensity": 14, "raman_active": false, "kinetic_energy": "F 78%, Mn 17%"}, {"frequency_cm-1": 247, "symmetry": "Ag", "relative_intensity": null, "raman_active": true, "kinetic_energy": "F 91%"}, {"frequency_cm-1": 256, "symmetry": "Au", "relative_intensity": 15, "raman_active": false, "kinetic_energy": "F 58%, Mn 33%"}, {"frequency_cm-1": 262, "symmetry": "Ag", "relative_intensity": null, "raman_active": true, "kinetic_energy": "F 92%"}, {"frequency_cm-1": 274, "symmetry": "Au", "relative_intensity": 6, "raman_active": false, "kinetic_energy": "F 74%, Mn 22%"}, {"frequency_cm-1": 282, "symmetry": "Au", "relative_intensity": 23, "raman_active": false, "kinetic_energy": "F 75%"}, {"frequency_cm-1": 287, "symmetry": "Ag", "relative_intensity": null, "raman_active": true, "kinetic_energy": "F 82%, Mg 18%"}, {"frequency_cm-1": 293, "symmetry": "Ag", "relative_intensity": null, "raman_active": true, "kinetic_energy": "Mg 50%, F 50%"}, {"frequency_cm-1": 303, "symmetry": "Au", "relative_intensity": 12, "raman_active": false, "kinetic_energy": "F 64%, Mn 26%"}, {"frequency_cm-1": 309, "symmetry": "Ag", "relative_intensity": null, "raman_active": true, "kinetic_energy": "F 91%"}, {"frequency_cm-1": 329, "symmetry": "Au", "relative_intensity": 47, "raman_active": false, "kinetic_energy": "F 37%, Mn 37%, Mg 26%", "motion": "stretches Mg–F and Mn–F"}, {"frequency_cm-1": 336, "symmetry": "Au", "relative_intensity": 22, "raman_active": false, "kinetic_energy": "F 70%, Mn 20%"}, {"frequency_cm-1": 340, "symmetry": "Ag", "relative_intensity": null, "raman_active": true, "kinetic_energy": "Mg 76%, F 24%"}, {"frequency_cm-1": 369, "symmetry": "Ag", "relative_intensity": null, "raman_active": true, "kinetic_energy": "F 58%, Mg 42%", "motion": "stretches Mg–F"}, {"frequency_cm-1": 388, "symmetry": "Au", "relative_intensity": 13, "raman_active": false, "kinetic_energy": "F 85%", "motion": "stretches Mn–F"}, {"frequency_cm-1": 411, "symmetry": "Ag", "relative_intensity": null, "raman_active": true, "kinetic_energy": "F 73%, Mg 27%", "motion": "stretches Mn–F and Mg–F"}, {"frequency_cm-1": 414, "symmetry": "Au", "relative_intensity": 21, "raman_active": false, "kinetic_energy": "Mg 66%, Mn 23%", "motion": "stretches Mg–F"}, {"frequency_cm-1": 421, "symmetry": "Au", "relative_intensity": 24, "raman_active": false, "kinetic_energy": "Mg 58%, F 23%, Mn 20%", "motion": "stretches Mg–F"}, {"frequency_cm-1": 448, "symmetry": "Ag", "relative_intensity": null, "raman_active": true, "kinetic_energy": "F 86%", "motion": "stretches Mg–F and Mn–F"}, {"frequency_cm-1": 476, "symmetry": "Ag", "relative_intensity": null, "raman_active": true, "kinetic_energy": "F 94%", "motion": "stretches Mn–F and Mg–F"}, {"frequency_cm-1": 549, "symmetry": "Au", "relative_intensity": 26, "raman_active": false, "kinetic_energy": "F 61%, Mn 37%", "motion": "stretches Mn–F"}, {"frequency_cm-1": 560, "symmetry": "Au", "relative_intensity": 54, "raman_active": false, "kinetic_energy": "F 67%, Mn 32%", "motion": "stretches Mn–F"}, {"frequency_cm-1": 611, "symmetry": "Au", "relative_intensity": 100, "raman_active": false, "kinetic_energy": "F 69%, Mn 31%", "motion": "stretches Mn–F"}, {"frequency_cm-1": 619, "symmetry": "Ag", "relative_intensity": null, "raman_active": true, "kinetic_energy": "F 98%", "motion": "stretches Mn–F and Mg–F"}, {"frequency_cm-1": 643, "symmetry": "Ag", "relative_intensity": null, "raman_active": true, "kinetic_energy": "F 92%", "motion": "stretches Mg–F and Mn–F"}, {"frequency_cm-1": 661, "symmetry": "Au", "relative_intensity": 34, "raman_active": false, "kinetic_energy": "F 69%, Mn 31%", "motion": "stretches Mn–F"}]}, "structure": {"cell": {"a": 5.082, "b": 5.361, "c": 7.261, "alpha": 106.23, "beta": 97.05, "gamma": 109.43}, "sites": [["Mg", "2i", 0.4671, 0.2563, 0.7787], ["Mn", "1a", 0, 0, 0], ["Mn", "1g", 0, 0.5, 0.5], ["F", "2i", 0.1342, 0.8994, 0.7337], ["F", "2i", 0.1958, 0.3894, 0.6682], ["F", "2i", 0.2588, 0.8797, 0.11], ["F", "2i", 0.3012, 0.3429, 0.0405], ["F", "2i", 0.3343, 0.6798, 0.4276]], "relaxed_in": "r²SCAN+U (U = 1.7 eV on Mn)", "starting_structure": "a calculated one from the Materials Project"}, "ground_state": {"method": "r²SCAN+U", "program": "dft", "energy_above_hull_meV_per_atom": 34, "magnetic_order": "ferrimagnetic"}, "notes_on_the_results": {"notes": ["The Born charges, as means over directions and each element's atoms, are 2.32 for Mg, 3.03 for Mn and −1.07 for F. A line's dipole needn't follow from the mean Born charges, since their principal values run from −1.95 to −0.56 for F.", "The remaining notes are on the crystal's structure and ground state.", "Learned potentials relaxed some other structures of this formula and put them higher, and DFT didn't calculate them, so one may still be lower.", "Its opposed Mn moments are equal, as in an antiferromagnet, and it counts as ferrimagnetic only because no symmetry relates their sites."]}, "run_times": {"this_property": ["r²SCAN+U finite-difference Γ-point phonons with their ground state (14 atoms, 96 k-points, spin-polarised): 17 min on 16 vCPUs (AMD EPYC).", "r²SCAN+U single point with Berry-phase polarisation, 31 runs (14 atoms, 144 k-points, spin-polarised): 37 to 95 s each on 16 vCPUs, summing to 26 min.", "r²SCAN+U single point with Berry-phase polarisation, 12 runs (14 atoms, 144 k-points, spin-polarised): 1.7 to 5.8 min each on 4 vCPUs, summing to 36 min.", "HSE06 single point (14 atoms, 36 k-points, spin-polarised): 2.1 min on 16 vCPUs (Intel Xeon).", "HSE06 DFPT permittivity and Born charges with their ground state (14 atoms, 36 k-points, spin-polarised): 4.2 min on 32 vCPUs (AMD EPYC).", "Together these used 17 vCPU-hours."]}}